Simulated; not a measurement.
{"formula": "KNaPuCl6", "space_group": "P-31c", "property": "band gap", "method": {"name": "HSE06, without phonons or spin–orbit coupling", "program": "dft", "known_error": "We have no test on such magnets, and in our tests on four magnetic dioxides of actinides HSE06 missed the measured gap by 0.3 eV on average."}, "notes": ["The least direct gap is taken within one spin.", "Spin–orbit coupling, which is left out, splits a partly filled f shell, and may change this gap markedly.", "The remaining notes are on the crystal's structure and ground state.", "A partly filled 5f shell has several states in r²SCAN, and a calculation can end in one that is up to 0.1 eV per atom above the lowest, with another gap and another ranking of the magnetic orders.", "r²SCAN puts the filled 5f levels of plutonium too high and the empty ones too low, so the real gap may be much wider than r²SCAN's, as it was by 1.5 to 2 eV in our tests of three dioxides.", "r²SCAN+rVV10 can choose the wrong magnetic order, or give one to a crystal that really has none."], "caution": "The crystal's structure or ground state is in some doubt; see the notes after the results.", "structure": {"cell": {"a": 7.035, "c": 12.753}, "sites": [["K", "2b", 0, 0, 0], ["Na", "2c", "1/3", "2/3", 0.25], ["Pu", "2d", "2/3", "1/3", 0.25], ["Cl", "12i", 0.0179, 0.3739, 0.6341]], "relaxed_in": "r²SCAN+rVV10", "starting_structure": "a calculated one from the Alexandria database"}, "values": {"band_gap_eV": 2.88, "gap_type": "indirect, but nearly direct", "valence_top_at": "Γ", "conduction_bottom_at": "M", "least_direct_gap_eV": 2.91, "least_direct_gap_at": "Γ", "band_gap_with_spin_orbit_eV": null}, "ground_state": {"method": "r²SCAN+rVV10", "program": "dft", "energy_above_hull_meV_per_atom": 10, "band_gap_eV": 1.21, "band_gap_with_spin_orbit_eV": 1.13, "magnetic_order": "ferromagnetic", "kind_of_order_is_decided_in_this_method": false}, "notes_on_the_results": {"notes": ["Both edges belong to the majority spin.", "HSE06 with spin–orbit coupling isn't set up here for magnets. The change that the coupling makes in r²SCAN+rVV10 would leave a gap of 2.79 eV, but what it does to this partly filled shell there needn't hold in HSE06.", "The remaining notes are on the crystal's structure and ground state.", "The ground state's moments on plutonium are the spins alone, without the orbital moments that spin–orbit coupling brings. The real moments on plutonium, and their order, may be quite different, or they may vanish.", "The magnetic order is undecided, since the lowest states are too close to rank with confidence.", "A distortion to a lower symmetry strains the crystal by up to 1.3% and shifts atoms by up to 0.05 Å, which is averaged out in the structure that is given.", "A run with spin–orbit coupling can settle in several states, so it was started both afresh and from the saved density of a run without the coupling. The start from the density gives the values with the coupling, since it ended 6 meV per Pu atom below the fresh start, which had a gap of 1.32 eV. These starts can't rule out a still lower state. Each run that read the density was on the DFT code, and its time includes a repeat of the run that saved it."]}, "run_times": {"this_property": ["HSE06 single point with band energies (18 atoms, 18 k-points, bands at 4 k-points, spin-polarised): 12 min on 16 vCPUs (Intel Xeon).", "HSE06 single point with band energies (18 atoms, 18 k-points, bands at 4 k-points, spin-polarised): 9.2 min on 32 vCPUs (Intel Xeon).", "PBEsol+U single point, 2 runs (18 atoms, 9 k-points, spin-polarised): 26 to 41 s each on 4 vCPUs (Intel Xeon).", "PBEsol+U search for the lowest filling of the orbitals (18 atoms, 9 k-points, spin-polarised, light settings): 2.1 min on 4 vCPUs (Intel Xeon).", "Together these used 8.3 vCPU-hours."]}}